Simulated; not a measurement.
{"subject": "wurtzite CdS with Al on 2.78% of the Cd sites (5.5×10²⁰ cm⁻³)", "series": ["Dopants on 2.78% of the Cd sites of wurtzite CdS (5.5×10²⁰ cm⁻³)", "Al on Cd in wurtzite CdS"], "host": {"name": "wurtzite CdS", "space_group": "P6_3mc", "conventional_vectors_ang": {"a": [2.072, 3.588, 0.0], "b": [2.072, -3.588, 0.0], "c": [0.0, 0.0, -6.736]}, "about": "Its lattice was relaxed beforehand in our DFT code, with r²SCAN+rVV10.", "conduction_edge_at": "Γ", "valence_edge_at": "Γ"}, "cell": {"about": "One neutral dopant in a periodic cell with the undoped lattice, so the dopants form an ordered array, all of them substitutional, with no pairs, clusters or compensating defects. It doesn't show whether so much can be dissolved, or how much of it would be active in a real sample. In particular, one neutral dopant can't form a negative DX centre by taking another's electron.", "formula": "Cd35S36Al", "nearest_dopants_apart_ang": 12.4, "vectors_ang": [[6.215, 10.765, 0.0], [-6.215, 10.765, 0.0], [0.0, 0.0, 13.472]]}, "structure": {"method": "r²SCAN in VASP 6.6.1 (our patched build), on a k-mesh of 3×3×3, through Γ, with our own optimiser. PBEsol first relaxed 6 starts with no symmetry in a cell of 72 atoms: the dopant on its site, with its neighbours moved out or in, with a bond broken in either of two ways, and shaken. r²SCAN then relaxed the lowest few there, each with the symmetry that it nearly had, and the best once more with no symmetry and a bond stretched. A form with less symmetry is taken only if it's lower by about 0.03 eV. In r²SCAN, a dopant whose valence differs from the replaced atom's began with a moment, and unless one is given lost it, or was lower without it. A hybrid's own relaxation, which wasn't run, might trap a carrier that this leaves free.", "site": "Cd site, beside 4 S", "point_group": "3m", "keeps_the_site's_symmetry": true, "dopant's_move_ang": 0.01, "bonds_ang": ["S 2.287", "S 2.291", "S 2.291", "S 2.291"], "the_replaced_atom's_bonds_ang": ["S 2.532", "S 2.532", "S 2.532", "S 2.538"], "atoms_near_the_dopant_ang": ["Al 0.000 0.000 0.000", "S 0.000 0.000 2.288", "S 1.876 -1.083 -0.749", "S -1.876 -1.083 -0.749", "S 0.000 2.166 -0.749", "Cd 0.000 2.399 3.313", "Cd 2.078 -1.200 3.313", "Cd -2.078 -1.200 3.313", "Cd 0.000 2.360 -3.352", "Cd 2.044 -1.180 -3.352", "Cd -2.044 -1.180 -3.352", "Cd -2.087 3.571 -0.001", "Cd 2.049 -3.593 -0.001", "Cd 2.087 3.571 -0.001", "Cd 4.136 0.022 -0.001", "Cd -2.049 -3.593 -0.001", "Cd -4.136 0.022 -0.001"]}, "lattice_strain": {"method": "r²SCAN in VASP 6.6.1 (our patched build): the doped cell's stress, less the undoped cell's and corrected for the plane waves' cutoff and the forces left on its atoms, over the host's stiffness. This is the strain that would free the cell, to first order, averaged over the dopant's orientations. It includes the free carriers' own effect. The bands below are at the undoped lattice, and the gap's further change is the undoped host's under this strain, in r²SCAN.", "known_error": "Against measured lattices, for 17 dopants in Si, Ge, diamond, GaAs, GaSb and two oxides, the median error in the strain over the dopants' density was 0.25 Å³, or 9%, with every sign right, which passed our check. In those oxides, Nb's in SrTiO₃ was 1% too large, and Sn's in In₂O₃ 37% too small. It has no layered host.", "mean_linear_strain_percent": -0.07, "by_axis_percent": {"across c": -0.14, "along c": 0.069}, "linear_strain_over_the_dopants'_density_ang3": -1.27, "gap's_further_change_eV": 0.001}, "bands": {"method": "Each method is a self-consistent run in VASP 6.6.1 (our patched build) on the structure above, with a Gaussian smearing of 0.08 eV and no spin–orbit coupling. Our own script unfolds its orbitals by projecting them on the host's Bloch states. A doped cell's band edge is where most of the weight of the host's edge state has gone, so the dopant's own states may lie in the gap beyond it. Where the dopant splits degenerate states, an edge or valley is the mean of those that fold onto one k-point of the cell. Changes are from the same cell with no dopant, and an edge's own shift is against the mean potential at the cores of the host's atoms beyond the dopant's neighbours. A share on an atom is that of the weight within all the atoms' spheres. Carriers count as free where over half of their orbital (or 35%, if that gives a whole number of them) lies on the host's few states nearest the edge, or nearly all on its nearest dozen, and the edge itself holds some. Two filled orbitals that share one such state evenly count as one. The plane waves reach 330 eV, with the PAW files Al_GW, Cd_GW and S_GW. The undoped host's Fermi surface for that many carriers comes from fine k-meshes of its primitive cell, in the same method, at 0 K, and gives the rigid bands' values. The unfolded band's shift and slope at one pair of k-points then give the values with the dopant, and those with the same carriers in a uniform background in its place. Those points lie away from the array's Bragg planes, on HSE06's surface for the nearest of 0.5, 1, 2 or 3 carriers in the cell. An ordered array also slows an orbital just by mixing in the host's states that it folds nearby, as a random alloy wouldn't. So the slope is divided by that which the same mixture of up to 14 of the nearest would have in the rigid bands. The Fermi level and the edges keep the array's repulsion between those states, except among nearly level ones, whose mean is taken. The optical mass is ne²/ε₀ωp², with ωp unscreened, so a measured plasma edge lies lower by about √ε∞. It has no enhancement by phonons. None of these functionals has the carriers' dynamical screening, which narrows a real doped crystal's gap, and only the hybrid has part of their exchange. The absorption edge is the lowest vertical transition that the carriers don't block, whether or not it's allowed, with no excitons or band tails. The band that holds no carriers is taken to shift as its edge does. The array folds host states near the conduction edge onto each other, and the dopant's self-consistent potential mixes them. The scattering potential is the root-mean-square matrix element between those that first become nearly level, about 0.85 eV from the edge and 0.47 Å⁻¹ apart, times the cell's volume. Where a second band is nearly level at the same wavevector, the mean includes the element with it too, which may be zero by symmetry. In the Born approximation the rate of scattering between them goes as its square. It isn't a mobility, and says nothing of scattering between other states. It's left out where the dopant mixes them strongly with further levels.", "known_error": "The masses missed our check against measured plasma energies: for 10 pairs of host and dopant, HSE06's median error was 32%, and the meta-GGAs' 19 to 34%. In HSE06, Mo in In₂O₃ got no mass, and counts as a miss. P in Ge was within 1%, Sn in In₂O₃ about 10% too light, C in GaAs 45% too heavy, and Nb in SrTiO₃ 65% too light. Two labs' masses for Al in ZnO themselves differ by a factor of 1.8. The rise of the absorption edge, or of the Fermi level over the valence edge, missed our check: for 10 donors in oxides and GaN, HSE06's was always above the measured one, by a median of 0.24 eV, or 82%, and the meta-GGAs' by 0.23 to 0.29 eV. It had the right order in 39 of the 41 pairs of one lab's samples that differ by over 0.05 eV. The gap's narrowing by carriers missed our check: for Si in β-Ga₂O₃ and Zn in GaAs, HSE06 gave only about 12% of that inferred from measurements, and the meta-GGAs about 5%. In our tests on F in ZnO and Al in Si, a cutoff of 620 eV with finer grids moved the meta-GGAs' change of gap, Fermi level and mass by at most 1%. For Al in 54 atoms of Si, a finer k-mesh moved HSE06's by 3%, 1% and under 1%. The array's shape matters. For 147 dopants in two shapes of cell, scaled to one concentration, r²SCAN's change of gap differed by a median of 0.012 eV (28% of it), and for one in ten by over 0.04 eV, or more than its own size. Between two shapes of cell, for 120 donors and acceptors in r²SCAN, the dopant's effect on the Fermi level differed by a median of 0.006 eV (2% of its depth), and for one in ten by over 0.04 eV (9%). Its effect on the mass differed by under 4% of the mass for nine in ten.", "HSE06, a screened hybrid": {"k_mesh": "2×2×2, shifted off Γ", "spin": "It was run without spin.", "outcome": "Each dopant gives 1 free electron to the host's conduction band, or 5.5×10²⁰ cm⁻³.", "undoped_gap_eV": 2.215, "gap_change_eV": -0.076, "conduction_edge": {"shift_eV": -0.118, "weight_kept_percent": 99, "on_the_dopant_percent": 1.2}, "valence_edge": {"shift_eV": -0.042, "weight_kept_percent": 92, "on_the_dopant_percent": 0.1}, "free_electrons": {"with_the_dopant": {"fermi_level_above_the_conduction_edge_eV": 0.96, "fermi_level_above_the_valence_edge_eV": 3.098, "absorption_edge's_rise_eV": 1.031, "optical_mass_in_electron_masses": 0.356, "unscreened_plasma_energy_eV": 1.47}, "undoped_in_a_uniform_background": {"gap_change_eV": -0.07, "fermi_level_above_the_conduction_edge_eV": 0.972, "absorption_edge's_rise_eV": 1.05, "optical_mass_in_electron_masses": 0.353, "unscreened_plasma_energy_eV": 1.47}, "undoped_with_rigid_bands": {"fermi_level_above_the_conduction_edge_eV": 0.954, "absorption_edge's_rise_eV": 1.102, "optical_mass_in_electron_masses": 0.358, "optical_mass_by_axis": {"across c": 0.369, "along c": 0.337}, "unscreened_plasma_energy_eV": 1.46, "states_at_the_fermi_level_per_eV_cm3": 1.2e+21}}, "band_at_the_fermi_surface": {"slope_over_the_undoped_band's": 1.01, "with_only_the_seven_nearest_put_down_to_the_array": 1.0, "with_the_array's_own_slowing": 1.0, "weight_kept_percent": 98, "on_the_dopant_percent": 1.1, "mostly_in_its_shell": "s", "on_the_replaced_atom_when_undoped_percent": 1.3}, "scattering_potential_for_electrons_eV_ang3": 64.0}, "r²SCAN, a meta-GGA": {"k_mesh": "4×4×4, shifted off Γ", "spin": "It was run without spin.", "outcome": "Each dopant gives 1 free electron to the host's conduction band, or 5.5×10²⁰ cm⁻³.", "undoped_gap_eV": 1.659, "gap_change_eV": -0.02, "conduction_edge": {"shift_eV": -0.06, "weight_kept_percent": 99, "on_the_dopant_percent": 1.1}, "valence_edge": {"shift_eV": -0.04, "weight_kept_percent": 91, "on_the_dopant_percent": 0.1}, "free_electrons": {"with_the_dopant": {"fermi_level_above_the_conduction_edge_eV": 0.936, "fermi_level_above_the_valence_edge_eV": 2.574, "absorption_edge's_rise_eV": 1.056, "optical_mass_in_electron_masses": 0.378, "unscreened_plasma_energy_eV": 1.42}, "undoped_in_a_uniform_background": {"gap_change_eV": -0.016, "fermi_level_above_the_conduction_edge_eV": 0.95, "absorption_edge's_rise_eV": 1.074, "optical_mass_in_electron_masses": 0.374, "unscreened_plasma_energy_eV": 1.43}, "undoped_with_rigid_bands": {"fermi_level_above_the_conduction_edge_eV": 0.946, "absorption_edge's_rise_eV": 1.086, "optical_mass_in_electron_masses": 0.375, "optical_mass_by_axis": {"across c": 0.386, "along c": 0.353}, "unscreened_plasma_energy_eV": 1.43, "states_at_the_fermi_level_per_eV_cm3": 1.3e+21}, "rigid_bands'_change_with_spin_orbit_coupling": {"fermi_level's_depth_eV": 0.0, "optical_mass_percent": 0}}, "band_at_the_fermi_surface": {"slope_over_the_undoped_band's": 0.99, "with_only_the_seven_nearest_put_down_to_the_array": 0.99, "with_the_array's_own_slowing": 0.99, "weight_kept_percent": 98, "on_the_dopant_percent": 0.9, "mostly_in_its_shell": "s", "on_the_replaced_atom_when_undoped_percent": 1.3}, "scattering_potential_for_electrons_eV_ang3": 49.0}, "TASK, a meta-GGA made for band gaps": {"k_mesh": "4×4×4, shifted off Γ", "spin": "It was run without spin.", "outcome": "Each dopant gives 1 free electron to the host's conduction band, or 5.5×10²⁰ cm⁻³.", "undoped_gap_eV": 2.785, "gap_change_eV": -0.045, "conduction_edge": {"shift_eV": -0.083, "weight_kept_percent": 99, "on_the_dopant_percent": 0.9}, "valence_edge": {"shift_eV": -0.038, "weight_kept_percent": 91, "on_the_dopant_percent": 0.0}, "free_electrons": {"with_the_dopant": {"fermi_level_above_the_conduction_edge_eV": 0.813, "fermi_level_above_the_valence_edge_eV": 3.553, "absorption_edge's_rise_eV": 0.909, "optical_mass_in_electron_masses": 0.4, "unscreened_plasma_energy_eV": 1.38}, "undoped_in_a_uniform_background": {"gap_change_eV": -0.049, "fermi_level_above_the_conduction_edge_eV": 0.829, "absorption_edge's_rise_eV": 0.922, "optical_mass_in_electron_masses": 0.393, "unscreened_plasma_energy_eV": 1.4}, "undoped_with_rigid_bands": {"fermi_level_above_the_conduction_edge_eV": 0.822, "absorption_edge's_rise_eV": 0.963, "optical_mass_in_electron_masses": 0.395, "optical_mass_by_axis": {"across c": 0.412, "along c": 0.365}, "unscreened_plasma_energy_eV": 1.39, "states_at_the_fermi_level_per_eV_cm3": 1.3e+21}}, "band_at_the_fermi_surface": {"slope_over_the_undoped_band's": 0.99, "with_only_the_seven_nearest_put_down_to_the_array": 0.99, "with_the_array's_own_slowing": 0.99, "weight_kept_percent": 98, "on_the_dopant_percent": 0.7, "mostly_in_its_shell": "s", "on_the_replaced_atom_when_undoped_percent": 1.5}, "scattering_potential_for_electrons_eV_ang3": 56.0}, "LAK, a meta-GGA made for gaps and bonding": {"k_mesh": "4×4×4, shifted off Γ", "spin": "It was run without spin.", "outcome": "Each dopant gives 1 free electron to the host's conduction band, or 5.5×10²⁰ cm⁻³.", "undoped_gap_eV": 2.002, "gap_change_eV": -0.017, "conduction_edge": {"shift_eV": -0.055, "weight_kept_percent": 99, "on_the_dopant_percent": 1.2}, "valence_edge": {"shift_eV": -0.037, "weight_kept_percent": 91, "on_the_dopant_percent": 0.1}, "free_electrons": {"with_the_dopant": {"fermi_level_above_the_conduction_edge_eV": 0.875, "fermi_level_above_the_valence_edge_eV": 2.86, "absorption_edge's_rise_eV": 0.993, "optical_mass_in_electron_masses": 0.385, "unscreened_plasma_energy_eV": 1.41}, "undoped_in_a_uniform_background": {"gap_change_eV": 0.0, "fermi_level_above_the_conduction_edge_eV": 0.887, "absorption_edge's_rise_eV": 1.022, "optical_mass_in_electron_masses": 0.382, "unscreened_plasma_energy_eV": 1.42}, "undoped_with_rigid_bands": {"fermi_level_above_the_conduction_edge_eV": 0.887, "absorption_edge's_rise_eV": 1.022, "optical_mass_in_electron_masses": 0.382, "optical_mass_by_axis": {"across c": 0.392, "along c": 0.363}, "unscreened_plasma_energy_eV": 1.42, "states_at_the_fermi_level_per_eV_cm3": 1.3e+21}}, "band_at_the_fermi_surface": {"slope_over_the_undoped_band's": 0.99, "with_only_the_seven_nearest_put_down_to_the_array": 0.99, "with_the_array's_own_slowing": 0.99, "weight_kept_percent": 98, "on_the_dopant_percent": 1.0, "mostly_in_its_shell": "s", "on_the_replaced_atom_when_undoped_percent": 1.3}, "scattering_potential_for_electrons_eV_ang3": 60.0}, "agreement": "The methods agree on the number of free carriers. At the undoped lattice the gap narrows in HSE06, r²SCAN, TASK and LAK. Against the rigid bands', the optical mass changes by no more than 8% in HSE06, r²SCAN, TASK and LAK."}, "run_times": ["PBEsol relaxation of a doped cell in VASP, 6 runs (72 atoms): 793 to 2,211 s each on 8 vCPUs (AMD EPYC, Intel Xeon).", "r²SCAN relaxation of a doped cell in VASP, 2 runs (72 atoms): 1,657 to 2,827 s each on 32 vCPUs (AMD EPYC, Intel Xeon).", "r²SCAN bands of the doped cell in VASP (72 atoms): 909 s on 32 vCPUs (AMD EPYC).", "r²SCAN stress of the doped cell in VASP (72 atoms): 1,563 s on 32 vCPUs (AMD EPYC).", "r²SCAN stress of the undoped cell in VASP (72 atoms): 1,086 s on 32 vCPUs (AMD EPYC).", "r²SCAN bands of the undoped cell in VASP (72 atoms): 857 s on 32 vCPUs (Intel Xeon).", "r²SCAN bands of the undoped cell with carriers in a uniform background in VASP (72 atoms): 802 s on 32 vCPUs (AMD EPYC).", "TASK bands of the doped cell in VASP (72 atoms): 1,270 s on 32 vCPUs (AMD EPYC).", "TASK bands of the undoped cell in VASP (72 atoms): 837 s on 32 vCPUs (AMD EPYC).", "TASK bands of the undoped cell with carriers in a uniform background in VASP (72 atoms): 1,280 s on 32 vCPUs (AMD EPYC).", "LAK bands of the doped cell in VASP (72 atoms): 938 s on 32 vCPUs (AMD EPYC).", "LAK bands of the undoped cell in VASP (72 atoms): 1,139 s on 32 vCPUs (AMD EPYC).", "LAK bands of the undoped cell with carriers in a uniform background in VASP (72 atoms): 815 s on 32 vCPUs (Intel Xeon).", "HSE06 bands of the doped cell in VASP (72 atoms): 11,092 s on 32 vCPUs (Intel Xeon).", "HSE06 bands of the undoped cell in VASP (72 atoms): 9,607 s on 32 vCPUs (AMD EPYC).", "HSE06 bands of the undoped cell with carriers in a uniform background in VASP (72 atoms): 9,843 s on 32 vCPUs (AMD EPYC)."]}